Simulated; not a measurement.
{"formula": "Ce2S3F", "space_group": "Ibam", "property": "Bader charges", "method": {"name": "r²SCAN, with Bader's analysis of the density", "program": "our DFT code", "known_error": "In our tests on over 100 crystals, our DFT code's and VASP's mean charges of an element differed by 0.01 e in the median, and by about 0.3 e at most, in perchlorates, where our DFT code's match a calculation with all the electrons."}, "notes": ["Sites are numbered by element in the order of the structure's list, and are given only where an element's atoms differ by 0.05 e or more.", "A Bader charge is not an oxidation state: in a salt it's usually smaller, and in an alloy it also counts how the atoms share the space.", "Our own script averages the atoms' charges, and gives any maximum of the density on a bond between two like atoms of a non-metal or metalloid to those atoms.", "Electrons between the atoms, as in an electride, count as an atom's unless the density has a maximum there.", "The remaining notes are on the crystal's structure and ground state.", "r²SCAN leaves the 4f electron of trivalent Ce at the Fermi level, which can make an insulator a metal. A partly filled 4f shell has several states in r²SCAN, and a calculation can end in one that is up to 0.1 eV per atom above the lowest.", "r²SCAN can give a metal moments that are too large, or that the real one lacks, and can choose the wrong order."], "caution": "The crystal's structure or ground state is in some doubt; see the notes after the results.", "structure": {"cell": {"a": 6.436, "b": 12.638, "c": 6.976}, "sites": [["Ce", "8j", 0.2351, 0.13, 0], ["S", "4a", 0, 0, 0.25], ["S", "8g", 0, 0.2659, 0.25], ["F", "4d", 0.5, 0, 0]], "relaxed_in": "r²SCAN", "starting_structure": "a calculated one from the Alexandria database"}, "values": {"mean_charges_e": {"Ce": 2.07, "S": -1.11, "F": -0.79}, "charges_of_unlike_sites_e": {"S1": -1.15, "S2": -1.1}, "mean_basin_volumes_Å3": {"Ce": 18.9, "S": 28.8, "F": 17.6}}, "ground_state": {"method": "r²SCAN", "program": "our DFT code", "energy_above_hull_meV_per_atom": 83, "magnetic_order": "ferromagnetic", "kind_of_order_is_decided_in_this_method": false}, "notes_on_the_results": {"notes": ["The remaining notes are on the crystal's structure and ground state.", "The magnetic order is undecided, since the lowest states are too close to rank with confidence."]}, "run_times": {"this_property": ["Our DFT code, r²SCAN single point with Bader charges (12 atoms, 384 k-points, spin-polarised): 1.9 min on 16 vCPUs (Intel Xeon)."]}}